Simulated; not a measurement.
{"material": "Au(001) on ZnO(10−10) (wurtzite structure)", "family": "metal films on oxides and halides", "design": {"metal": "Au(001)", "substrate": "ZnO(10-10)"}, "interface": "Au(001) on ZnO(10−10) (wurtzite structure)", "metal_structure": "fcc", "model": "A clean film on a clean face, at 0 K. It is strained to a common cell with at least six of its atoms to a layer, and never to a smaller one or a multiple of that, even where the two lattices match, so it usually meets the face at many different sites. The work of adhesion is the work to part them, or twice the metal's surface energy if that is less. The contact angle follows from it by the Young–Dupré equation.", "method": "r²SCAN+rVV10 with PAW at 450 eV, in the DFT code. The learned potential PET-MAD searched for the face's reconstruction and the film's placing, and DFT relaxed the lowest that it found, with the ceramic's lower half held and the film's outer layers rigid. There is no dipole correction. Each material's crystal and surface energy, and an insulator's band edges, were calculated once beforehand, and aren't among this design's timed runs.", "check_against_measurements": {"summary": "The work of adhesion was compared with published wetting, mostly read at second hand (Harding 1970, Ogino 1973, Li 1992, Gladkikh 2015, and others). Nearly all is of liquid drops, whose works were divided by 0.78, the median ratio of the liquids' measured tensions to the calculated surface energies. On 46 pairs, changes were 0.73 J/m² off, against 0.84 for predicting none, but changes of substrate alone were no better than predicting none, and Fe, Co and Ni on silica came out about 1 J/m² too low. So the least change is supported only for a change of metal. A single contact angle, fitted to all pairs, does better, at 0.60. Pairs that reacted in the laboratory were left out, though some are allowed here, such as Ti on MgO. The angle was not scored, and the height and the barrier are unchecked. Three pairs that were found later, on Y₂O₃ and BaTiO₃, were missed by 0.4 to 0.6 J/m², and leave those figures nearly as they are. Only 16 of the listed crystals were compared, so the rest are unchecked, as are films of Sb, Bi and compounds.", "properties": {"work of adhesion": {"bar": "missed, with an error in a change of 0.73 J/m² where at most 0.45 was allowed, and 73% of signs right where 80% were needed", "least_change_taken_as_resolved": "0.8 J/m²"}}, "failed": {"a work of adhesion's change between two substrates": "an error in a change of 0.68 J/m², against a bar of 0.45 and 0.60 for predicting no change"}}, "warnings": ["A barrier below about 1 eV may be no barrier at all, since r²SCAN's Fermi level stops near its own conduction edge, which lies up to 0.8 eV below HSE06's."], "work_of_adhesion_J_per_m2": 1.26, "work_to_part_J_per_m2": 1.26, "work_to_part_before_sides_relax_J_per_m2": 1.63, "work_to_part_by_PET_MAD_J_per_m2": 0.75, "given_back_as_sides_relax_J_per_m2": {"film": 0.09, "ceramic": 0.28}, "contact_angle_degrees": 96, "metal_surface_energy_J_per_m2": 1.39, "ceramic_surface_energy_mean_of_both_faces_J_per_m2": 1.3, "first_layer_above_highest_ceramic_atom_angstrom": 2.11, "first_layer_to_nearest_ceramic_atom": {"Au–Zn": {"least_angstrom": 2.56, "mean_angstrom": 2.8, "film_atoms": 12, "film_atoms_near_the_least": 9, "near_means_within_angstrom": 0.35}, "Au–O": {"least_angstrom": 2.24, "mean_angstrom": 2.78, "film_atoms": 12, "film_atoms_near_the_least": 5, "near_means_within_angstrom": 0.35}}, "in_the_top_angstrom_of_a_cell_of_the_bare_face": "2 O and 2 Zn", "area_angstrom2": 100.5, "film_principal_strains": [0.0408, -0.0424], "angle_as_laid_between_film_shortest_in_plane_bond_and_face_shortest_repeat_degrees": 25.8, "k_mesh": [4, 2, 1], "electron_barrier_with_HSE06_edges_eV": 0.68, "ceramic_HSE06_gap_on_its_mesh_eV": 2.56, "barrier_range_over_the_middle_atoms_eV": 0.42, "barrier_definition": "The bulk's HSE06 conduction edge, lined up on the electrostatic potential at the slab's middle atoms, less the slab's r²SCAN+rVV10 Fermi level. The range is the span of those atoms' line-ups. That span is between single sites of a thin, relaxed slab, and isn't the mean's error. In 173 test designs the innermost atoms alone moved the mean by at most about 0.25 eV.", "bulk_HSE06_and_r2SCAN_edges_seconds_on_16_CPUs": 14, "structure_relaxed_by_PET_MAD": {"cell_angstrom": [[6.45, 0.0, 0.0], [0.0, 15.586, 0.0], [0.0, 0.0, 26.039]], "elements": ["Zn", "Zn", "Zn", "Zn", "Zn", "Zn", "O", "O", "O", "O", "O", "O", "Zn", "Zn", "Zn", "Zn", "Zn", "Zn", "O", "O", "O", "O", "O", "O", "Zn", "Zn", "Zn", "Zn", "Zn", "Zn", "O", "O", "O", "O", "O", "O", "Zn", "Zn", "Zn", "Zn", "Zn", "Zn", "O", "O", "O", "O", "O", "O", "Zn", "Zn", "Zn", "Zn", "Zn", "Zn", "O", "O", "O", "O", "O", "O", "Zn", "Zn", "Zn", "Zn", "Zn", "Zn", "O", "O", "O", "O", "O", "O", "Au", "Au", "Au", "Au", "Au", "Au", "Au", "Au", "Au", "Au", "Au", "Au", "Au", "Au", "Au", "Au", "Au", "Au", "Au", "Au", "Au", "Au", "Au", "Au", "Au", "Au", "Au", "Au", "Au", "Au", "Au", "Au", "Au", "Au", "Au", "Au", "Au", "Au", "Au", "Au", "Au", "Au", "Au", "Au", "Au", "Au", "Au", "Au"], "positions_angstrom": [[3.222, 0.166, 5.77], [3.222, 5.362, 5.77], [3.222, 10.558, 5.77], [6.448, 0.166, 5.77], [6.448, 5.362, 5.77], [6.448, 10.558, 5.77], [3.226, 1.986, 5.5], [3.226, 7.181, 5.5], [3.226, 12.377, 5.5], [0.0, 1.986, 5.5], [0.0, 7.181, 5.5], [0.0, 12.377, 5.5], [1.614, 2.583, 6.318], [1.614, 7.779, 6.318], [1.614, 12.974, 6.318], [4.839, 2.583, 6.318], [4.839, 7.779, 6.318], [4.839, 12.974, 6.318], [1.61, 4.55, 6.381], [1.61, 9.746, 6.381], [1.61, 14.941, 6.381], [4.835, 4.55, 6.381], [4.835, 9.746, 6.381], [4.835, 14.941, 6.381], [1.612, 0.002, 8.28], [1.612, 5.197, 8.28], [1.612, 10.393, 8.28], [4.838, 0.002, 8.28], [4.838, 5.197, 8.28], [4.838, 10.393, 8.28], [1.612, 1.973, 8.28], [1.612, 7.169, 8.28], [1.612, 12.364, 8.28], [4.838, 1.973, 8.28], [4.838, 7.169, 8.28], [4.838, 12.364, 8.28], [3.225, 2.602, 9.176], [3.222, 7.781, 9.196], [3.229, 12.987, 9.169], [6.447, 2.604, 9.166], [6.452, 7.789, 9.19], [6.448, 12.984, 9.168], [3.226, 4.578, 9.2], [3.231, 9.759, 9.185], [3.22, 14.961, 9.182], [6.448, 4.577, 9.193], [6.456, 9.766, 9.199], [6.446, 14.956, 9.18], [3.193, 15.581, 11.074], [3.219, 5.201, 11.096], [3.292, 10.366, 11.074], [6.358, 15.573, 11.071], [6.42, 5.211, 11.08], [6.553, 10.359, 11.101], [3.165, 1.971, 11.069], [3.265, 7.178, 11.101], [3.266, 12.337, 11.054], [6.4, 1.957, 11.047], [6.47, 7.183, 11.094], [6.479, 12.338, 11.055], [1.538, 2.649, 11.943], [1.643, 7.758, 12.081], [1.654, 12.998, 11.877], [4.786, 2.56, 12.015], [4.875, 7.887, 11.995], [4.884, 12.967, 11.969], [1.592, 4.599, 11.959], [1.709, 9.706, 11.971], [1.545, 14.936, 11.902], [4.826, 4.514, 11.952], [4.916, 9.837, 12.008], [4.778, 14.904, 11.947], [8.9, 3.268, 14.367], [6.375, 2.07, 14.196], [10.374, 0.914, 14.049], [7.734, 5.874, 14.143], [11.526, 4.663, 14.218], [9.027, 9.737, 14.25], [6.401, 8.339, 14.321], [10.23, 7.161, 14.281], [7.941, 12.324, 14.358], [5.301, 11.067, 14.129], [7.907, 15.233, 14.105], [10.561, 13.647, 14.4], [10.682, 2.554, 16.386], [7.96, 1.278, 16.381], [5.329, -0.044, 16.287], [9.516, 5.159, 16.39], [6.841, 3.909, 16.362], [10.987, 9.061, 16.336], [8.339, 7.729, 16.377], [5.691, 6.439, 16.379], [9.906, 11.6, 16.358], [7.192, 10.317, 16.37], [8.853, 14.233, 16.498], [6.092, 12.906, 16.332], [8.628, 3.176, 18.489], [5.94, 1.878, 18.489], [9.703, 0.579, 18.489], [7.552, 5.774, 18.489], [11.315, 4.475, 18.489], [9.165, 9.671, 18.489], [6.477, 8.372, 18.489], [10.24, 7.073, 18.489], [8.09, 12.269, 18.489], [5.402, 10.97, 18.489], [7.015, 14.866, 18.489], [10.778, 13.568, 18.489], [10.509, 2.527, 20.539], [7.821, 1.228, 20.539], [5.134, -0.071, 20.539], [9.434, 5.125, 20.539], [6.746, 3.826, 20.539], [11.046, 9.021, 20.539], [8.359, 7.723, 20.539], [5.671, 6.424, 20.539], [9.971, 11.619, 20.539], [7.284, 10.32, 20.539], [8.896, 14.217, 20.539], [6.209, 12.918, 20.539]]}, "structure_relaxed_by_DFT": {"cell_angstrom": [[6.45, 0.0, 0.0], [0.0, 15.586, 0.0], [0.0, 0.0, 26.039]], "elements": ["Zn", "Zn", "Zn", "Zn", "Zn", "Zn", "O", "O", "O", "O", "O", "O", "Zn", "Zn", "Zn", "Zn", "Zn", "Zn", "O", "O", "O", "O", "O", "O", "Zn", "Zn", "Zn", "Zn", "Zn", "Zn", "O", "O", "O", "O", "O", "O", "Zn", "Zn", "Zn", "Zn", "Zn", "Zn", "O", "O", "O", "O", "O", "O", "Zn", "Zn", "Zn", "Zn", "Zn", "Zn", "O", "O", "O", "O", "O", "O", "Zn", "Zn", "Zn", "Zn", "Zn", "Zn", "O", "O", "O", "O", "O", "O", "Au", "Au", "Au", "Au", "Au", "Au", "Au", "Au", "Au", "Au", "Au", "Au", "Au", "Au", "Au", "Au", "Au", "Au", "Au", "Au", "Au", "Au", "Au", "Au", "Au", "Au", "Au", "Au", "Au", "Au", "Au", "Au", "Au", "Au", "Au", "Au", "Au", "Au", "Au", "Au", "Au", "Au", "Au", "Au", "Au", "Au", "Au", "Au"], "positions_angstrom": [[3.222, 0.166, 5.77], [3.222, 5.362, 5.77], [3.222, 10.558, 5.77], [6.448, 0.166, 5.77], [6.448, 5.362, 5.77], [6.448, 10.558, 5.77], [3.226, 1.986, 5.5], [3.226, 7.181, 5.5], [3.226, 12.377, 5.5], [0.0, 1.986, 5.5], [0.0, 7.181, 5.5], [0.0, 12.377, 5.5], [1.614, 2.583, 6.318], [1.614, 7.779, 6.318], [1.614, 12.974, 6.318], [4.839, 2.583, 6.318], [4.839, 7.779, 6.318], [4.839, 12.974, 6.318], [1.61, 4.55, 6.381], [1.61, 9.746, 6.381], [1.61, 14.941, 6.381], [4.835, 4.55, 6.381], [4.835, 9.746, 6.381], [4.835, 14.941, 6.381], [1.612, 0.002, 8.28], [1.612, 5.197, 8.28], [1.612, 10.393, 8.28], [4.838, 0.002, 8.28], [4.838, 5.197, 8.28], [4.838, 10.393, 8.28], [1.612, 1.973, 8.28], [1.612, 7.169, 8.28], [1.612, 12.364, 8.28], [4.838, 1.973, 8.28], [4.838, 7.169, 8.28], [4.838, 12.364, 8.28], [3.225, 2.603, 9.181], [3.223, 7.777, 9.199], [3.23, 12.99, 9.165], [6.448, 2.605, 9.166], [6.453, 7.79, 9.19], [6.448, 12.982, 9.166], [3.225, 4.577, 9.191], [3.231, 9.754, 9.17], [3.219, 14.961, 9.178], [6.448, 4.575, 9.179], [6.456, 9.766, 9.19], [6.446, 14.953, 9.167], [3.182, 15.583, 11.074], [3.207, 5.203, 11.093], [3.289, 10.36, 11.059], [6.343, 15.581, 11.055], [6.402, 5.209, 11.068], [6.557, 10.353, 11.098], [3.133, 1.973, 11.066], [3.268, 7.179, 11.099], [3.262, 12.332, 11.041], [6.373, 1.961, 11.04], [6.464, 7.181, 11.083], [6.477, 12.33, 11.043], [1.504, 2.648, 11.944], [1.641, 7.741, 12.078], [1.651, 13.006, 11.84], [4.751, 2.552, 12.011], [4.881, 7.888, 11.996], [4.882, 12.957, 11.951], [1.574, 4.596, 11.926], [1.712, 9.682, 11.943], [1.526, 14.928, 11.869], [4.813, 4.494, 11.916], [4.912, 9.835, 11.982], [4.771, 14.888, 11.915], [8.863, 3.204, 14.325], [6.295, 2.059, 14.157], [10.291, 0.846, 13.995], [7.715, 5.837, 14.087], [11.46, 4.649, 14.189], [9.03, 9.745, 14.203], [6.412, 8.307, 14.247], [10.201, 7.168, 14.233], [7.986, 12.345, 14.311], [5.35, 11.055, 14.077], [7.774, 15.216, 14.084], [10.592, 13.609, 14.356], [10.687, 2.538, 16.287], [7.934, 1.28, 16.306], [5.329, -0.063, 16.17], [9.498, 5.141, 16.28], [6.836, 3.91, 16.265], [11.006, 9.048, 16.245], [8.338, 7.72, 16.283], [5.679, 6.432, 16.28], [9.924, 11.58, 16.268], [7.197, 10.307, 16.265], [8.884, 14.238, 16.398], [6.124, 12.896, 16.258], [8.637, 3.167, 18.34], [5.949, 1.868, 18.34], [9.712, 0.57, 18.34], [7.562, 5.765, 18.34], [11.324, 4.466, 18.34], [9.174, 9.662, 18.34], [6.486, 8.363, 18.34], [10.249, 7.064, 18.34], [8.099, 12.26, 18.34], [5.411, 10.961, 18.34], [7.024, 14.857, 18.34], [10.787, 13.558, 18.34], [10.518, 2.518, 20.39], [7.83, 1.219, 20.39], [5.143, -0.08, 20.39], [9.443, 5.116, 20.39], [6.755, 3.817, 20.39], [11.056, 9.012, 20.39], [8.368, 7.714, 20.39], [5.68, 6.415, 20.39], [9.98, 11.61, 20.39], [7.293, 10.311, 20.39], [8.905, 14.208, 20.39], [6.218, 12.909, 20.39]]}, "run_times": ["search of a film's placings with PET-MAD (120 atoms): 49 s on 16 vCPUs (Intel Xeon).", "r²SCAN+rVV10 relaxation of a slab, 5 runs (48 to 120 atoms): 45 to 480 s each on 16 vCPUs (AMD EPYC, Intel Xeon).", "r²SCAN+rVV10 levels of a slab (120 atoms): 106 s on 16 vCPUs (AMD EPYC)."]}